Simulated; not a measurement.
{"formula": "SnMoO2", "space_group": "P2/c", "property": "electric field gradients and quadrupole couplings", "method": {"name": "r²SCAN+U+rVV10 (U = 2.7 eV on Mo)", "program": "our DFT code", "known_error": "In our tests on 74 crystals, none a known magnet or with a U, 83 quadrupole couplings lay typically 10% from the measured ones, but small ones can be far off, and in four salts with nearly degenerate d orbitals Fe's Mössbauer splittings were mostly 1.6 to 3 times too large."}, "notes": ["The gradients are for atoms at rest. Vzz is the tensor's principal value of largest size. A coupling is the size of eQVzz/h, for the isotope's tabulated quadrupole moment Q (Stone, IAEA, INDC(NDS)-0833, 2021).", "Spin–orbit coupling is left out, which can move the gradients at and beside Sn. In our tests it moved some heavy elements' by next to nothing, and Bi's in Bi₂Se₃ by over half.", "The gradients are those of the magnetic state, whose order, uneven filling of the orbitals or slight distortion can give a site a gradient or an asymmetry that the structure's symmetry forbids. Where it makes a site's atoms differ, the largest is given. An NQR line leaves out the hyperfine field of that order, which would split it.", "The remaining notes are on the crystal's structure and ground state.", "In r²SCAN+U, our DFT code puts Mo₂O₃, of which our lists have no measured sample, 0.2 eV per Mo below a mixture of Mo and MoO₂, with the metal at its fitted energy. VASP, whose U acts on other orbitals, puts it 0.1 eV above. So the energy of a reaction in which trivalent Mo changes its valence is unsure by a few tenths of an eV per Mo, which can bear on the energy above the hull.", "r²SCAN+U+rVV10 can choose the wrong magnetic order, or give one to a crystal that really has none."], "caution": "Some of these results are doubtful; see the notes after them.", "values": {"sites": {"Sn": {"Vzz_1e21_V_per_m2": 13.6, "asymmetry": 0.07}, "Mo": {"Vzz_1e21_V_per_m2": 3.71, "asymmetry": 0.28, "isotope": "95Mo", "quadrupole_coupling_size_MHz": 1.97, "highest_NQR_line_MHz": 0.584}, "O": {"Vzz_1e21_V_per_m2": 1.36, "asymmetry": 0.35, "Vzz_axis": "towards a neighbouring Sn", "isotope": "17O", "quadrupole_coupling_size_MHz": 0.842, "highest_NQR_line_MHz": 0.247}}}, "structure": {"cell": {"a": 6.972, "b": 3.18, "c": 5.63, "beta": 106.07}, "sites": [["Sn", "2e", 0, 0.2299, 0.25], ["Mo", "2f", 0.5, 0.7373, 0.25], ["O", "4g", 0.3407, 0.2366, 0.3658]], "relaxed_in": "r²SCAN+U+rVV10 (U = 2.7 eV on Mo)", "starting_structure": "a calculated one from the Alexandria database"}, "ground_state": {"method": "r²SCAN+U+rVV10", "program": "our DFT code", "energy_above_hull_meV_per_atom": 67, "magnetic_order": "antiferromagnetic"}, "notes_on_the_results": {"notes": ["By Löwdin's projections, O's p orbital along the axis of Vzz holds 1.64 electrons, and the two across it 1.70 each on average. These counts move charge from anions to cations, so they compare only between sites with like neighbours, and to about 0.03 electron. In our tests an imbalance of under 0.2 electron followed the gradient poorly.", "At Sn and Mo, a coarser mesh of k-points may change the gradient by up to a quarter, or by 0.04 × 10²¹ V/m² where it is small.", "The remaining notes are on the crystal's structure and ground state.", "The crystal's relaxation began in space group P3m1 with 4 atoms in the primitive cell, and didn't keep that symmetry.", "The electrons with a U may settle in several states, and this is the lowest that a search found in this cell.", "The crystal comes out as a metal with its U, which suits insulators: a U favours moments, and an order of charges or orbitals that would open a gap can be missed.", "A U works against bonds between atoms of Mo or W, and favours moments in their place: in our tests with r²SCAN, it removed the pairs of MoO₂'s measured structure, and took the real La₂Mo₂O₇ from 9 to 67 meV per atom above the hull. Here such atoms have moments and lie near enough to bond, so those moments, the structure and any gap may be false, and the crystal may seem more stable than it is."]}, "run_times": {"this_property": ["Our DFT code, r²SCAN+U+rVV10 single point with electric field gradients, 2 runs (16 atoms, spin-polarised): 56 s (384 k-points) and 86 s (756 k-points) on 16 vCPUs (AMD EPYC).", "Our DFT code, r²SCAN+U+rVV10 single point (16 atoms, 960 k-points, spin-polarised): 12 min on 16 vCPUs (AMD EPYC).", "Together these used 4.0 vCPU-hours."]}}